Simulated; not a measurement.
{"film": "amorphous In–Ga–Zn oxide (In:Ga:Zn = 1:1:2)", "defect": "none", "method": "Plane-wave PAW DFT in VASP 6.6.1, with the potentials In_d, Ga_d_GW, Zn, O and H, at 450 eV, in a periodic amorphous cell of about 72 metal atoms, made self-consistent at the one k-point (¼, ¼, ¼). Each run begins with a rough one in PBEsol, which in a charged cell gives a BRMIX warning, as it starts from neutral atoms. Every run is a single point at a structure that r²SCAN relaxed in our DFT code, in a cell that a learned potential had quenched. The O K edge is the absorption of X-rays by one O's 1s electron, in the dipole approximation, as the mean of three polarisations. The cell is made self-consistent, without spin, with a whole 1s electron or half of one taken from that O and from the cell, in the meta-GGA r²SCAN or LAK. With that density held, the empty levels are found at four special k-points. A line's energy is its level, plus the cost in total energy of the whole hole in the same functional, plus one constant for each method, which puts crystalline ZnO's highest peak at 537.6 eV, the median of seven published spectra, which span 1.1 eV. Lines are Gaussians, 1 eV wide at half height, and there are no vibrations or excitations of a second electron. Everything is for 528 to 548 eV. The edge is where the cross-section first reaches 0.25 Mb, the mean energy is weighted by it, and a peak is a maximum that stands out by 3% of the highest. An initial-state shift is the depth of r²SCAN's 1s level with no hole, less the mean in the perfect cell. The O were drawn at random. In, Ga and Zn count as bonded to O within 2.65, 2.35 and 2.5 Å, and to H within 2.45, 2.2 and 2.25, and H to O within 1.3.", "film's_making": "The film is modelled by 8 cubic, periodic and stoichiometric cells of 162 atoms, with no surface and no hydrogen of their own. A learned potential cooled each from a melt, at 30 K/ps from 1,900 to 700 K, at no pressure. Most compositions were cooled more slowly, but those like this one then tend to crystallise. r²SCAN relaxed the cells to zero pressure, though a cube keeps a shear stress of about 1 GPa, and aged them: it put a vacancy (neutral, and +2) or a proton at each O, or a hydride beside each metal atom, relaxed, undid that and relaxed again, and kept any form that was over 0.04 eV lower with no O–O or metal–metal bond. A wider search can still find lower ones. A sputtered or ALD film isn't made so, and its structure may differ.", "known_errors": "At three sites in r²SCAN with a whole hole, a 3×3×3 mesh in place of the four k-points changed the cross-section by 1% on average, and moved the edge and peaks by at most 0.1 eV, though a faint peak can come or go. No larger cell was tried, and no second code has repeated a spectrum.", "lab_check": "Six measured peaks of crystalline β-Ga₂O₃, In₂O₃ and Mg(OH)₂ were compared with our nearest ones. On the scale that we had fixed beforehand, from the highest peaks of ZnO and MgO, r²SCAN's with a whole hole were 1.0 eV off on average, or 30% of the peaks' spacing, which misses our bar of 15%. That matched different peaks of MgO, so after seeing the spectra we set the scale here on ZnO alone. On it the miss is 0.5 eV (15%) with a whole hole in either functional, which is no fresh test. Half a hole does as well on the oxides, but gives no separate first peak in the hydroxide. The heights weren't checked, and we found no measured spectrum of a film like these or of a defect.", "series": "O K edges: perfect cells of amorphous In–Ga–Zn oxide (In:Ga:Zn = 1:1:2)", "cell": {"name": "cell 4", "atoms": "In18 Ga18 Zn36 O90", "side_Å": 12.73, "film's_density_g/cm³": 5.67}, "atoms": [{"O": "atom 105", "neighbours_(and_how_many_O_each_metal_has)": "Ga at 1.89 Å (4 O), Zn at 1.98 Å (4 O), In at 2.03 Å (4 O)", "initial-state_shift_in_r²SCAN_eV": 0.36, "cross-section_in_Mb_at_every_0.5_eV_from_528_eV": {"r²SCAN, whole hole": "0.00 0.00 0.00 0.00 0.00 0.04 0.17 0.29 0.33 0.34 0.42 0.60 0.80 0.95 1.12 1.19 1.11 1.01 0.89 0.81 0.78 0.68 0.50 0.35 0.28 0.25 0.25 0.28 0.34 0.37 0.34 0.35 0.37 0.39 0.38 0.38 0.41 0.46 0.45 0.43 0.41"}, "peaks_in_eV_(and_Mb)": {"r²SCAN, whole hole": "535.4 (1.19), 546.7 (0.46)", "r²SCAN, half a hole": "536.0 (1.31), 537.9 (1.15), 542.1 (0.45), 546.4 (0.50)", "LAK, whole hole": "535.3 (1.15), 546.7 (0.46)"}, "edge_eV": {"r²SCAN, whole hole": 531.29, "r²SCAN, half a hole": 531.27, "LAK, whole hole": 531.28}, "mean_energy_eV": {"r²SCAN, whole hole": 538.49, "r²SCAN, half a hole": 538.68, "LAK, whole hole": 538.45}}, {"O": "atom 110", "neighbours_(and_how_many_O_each_metal_has)": "Zn at 1.94 Å (4 O), Zn at 2.02 Å (4 O), Zn at 2.05 Å (4 O), In at 2.14 Å (6 O)", "initial-state_shift_in_r²SCAN_eV": -0.12, "cross-section_in_Mb_at_every_0.5_eV_from_528_eV": {"r²SCAN, whole hole": "0.00 0.00 0.00 0.00 0.00 0.01 0.04 0.09 0.17 0.33 0.63 1.01 1.29 1.30 1.04 0.78 0.65 0.65 0.65 0.61 0.62 0.66 0.67 0.64 0.59 0.55 0.53 0.59 0.60 0.52 0.42 0.35 0.33 0.32 0.30 0.28 0.29 0.32 0.31 0.30 0.30"}, "peaks_in_eV_(and_Mb)": {"r²SCAN, whole hole": "534.2 (1.33), 538.9 (0.68), 541.8 (0.61)", "r²SCAN, half a hole": "534.5 (1.34), 538.9 (0.85), 541.6 (0.79)", "LAK, whole hole": "534.1 (1.33), 538.9 (0.65), 541.7 (0.58)"}, "edge_eV": {"r²SCAN, whole hole": 532.28, "r²SCAN, half a hole": 532.15, "LAK, whole hole": 532.21}, "mean_energy_eV": {"r²SCAN, whole hole": 538.43, "r²SCAN, half a hole": 538.7, "LAK, whole hole": 538.37}}, {"O": "atom 84", "neighbours_(and_how_many_O_each_metal_has)": "Ga at 1.84 Å (4 O), Ga at 1.87 Å (5 O), Zn at 2.02 Å (4 O)", "initial-state_shift_in_r²SCAN_eV": -0.07, "cross-section_in_Mb_at_every_0.5_eV_from_528_eV": {"r²SCAN, whole hole": "0.00 0.00 0.00 0.00 0.00 0.00 0.01 0.04 0.10 0.24 0.44 0.65 0.97 1.29 1.25 1.06 0.98 0.83 0.66 0.59 0.59 0.66 0.73 0.64 0.50 0.42 0.44 0.53 0.52 0.47 0.43 0.40 0.37 0.35 0.32 0.32 0.35 0.38 0.38 0.37 0.40"}, "peaks_in_eV_(and_Mb)": {"r²SCAN, whole hole": "534.7 (1.32), 538.9 (0.73), 541.7 (0.54)", "r²SCAN, half a hole": "535.8 (1.34), 538.8 (0.94), 541.5 (0.68)", "LAK, whole hole": "534.7 (1.32), 538.9 (0.71), 541.8 (0.51)"}, "edge_eV": {"r²SCAN, whole hole": 532.54, "r²SCAN, half a hole": 532.54, "LAK, whole hole": 532.51}, "mean_energy_eV": {"r²SCAN, whole hole": 538.75, "r²SCAN, half a hole": 539.08, "LAK, whole hole": 538.71}}, {"O": "atom 160", "neighbours_(and_how_many_O_each_metal_has)": "Ga at 1.82 Å (4 O), Zn at 1.90 Å (5 O), Zn at 2.03 Å (4 O), Zn at 2.22 Å (5 O)", "initial-state_shift_in_r²SCAN_eV": -0.54, "cross-section_in_Mb_at_every_0.5_eV_from_528_eV": {"r²SCAN, whole hole": "0.00 0.00 0.00 0.00 0.00 0.01 0.03 0.08 0.17 0.29 0.44 0.58 0.70 0.89 0.96 0.92 0.84 0.76 0.76 0.81 0.91 0.95 0.84 0.75 0.74 0.75 0.68 0.54 0.44 0.39 0.39 0.41 0.42 0.36 0.32 0.32 0.32 0.31 0.33 0.37 0.40"}, "peaks_in_eV_(and_Mb)": {"r²SCAN, whole hole": "534.9 (0.96), 538.3 (0.95), 543.8 (0.42)", "r²SCAN, half a hole": "535.5 (0.94), 538.3 (1.07), 540.3 (1.01), 543.6 (0.54)", "LAK, whole hole": "534.9 (0.93), 538.3 (0.92), 543.8 (0.41)"}, "edge_eV": {"r²SCAN, whole hole": 532.35, "r²SCAN, half a hole": 532.32, "LAK, whole hole": 532.27}, "mean_energy_eV": {"r²SCAN, whole hole": 538.92, "r²SCAN, half a hole": 539.32, "LAK, whole hole": 538.89}}, {"O": "atom 153", "neighbours_(and_how_many_O_each_metal_has)": "Ga at 1.80 Å (4 O), Zn at 1.87 Å (4 O), In at 2.14 Å (6 O)", "initial-state_shift_in_r²SCAN_eV": 0.1, "cross-section_in_Mb_at_every_0.5_eV_from_528_eV": {"r²SCAN, whole hole": "0.00 0.00 0.00 0.00 0.00 0.00 0.02 0.07 0.18 0.35 0.54 0.79 0.97 1.04 1.02 0.93 0.84 0.74 0.67 0.72 0.74 0.70 0.71 0.76 0.71 0.60 0.49 0.39 0.32 0.29 0.31 0.34 0.31 0.28 0.30 0.34 0.36 0.37 0.39 0.36 0.36"}, "peaks_in_eV_(and_Mb)": {"r²SCAN, whole hole": "534.6 (1.04), 537.8 (0.75), 539.5 (0.76), 543.5 (0.34)", "r²SCAN, half a hole": "535.2 (1.09), 539.5 (1.02), 543.0 (0.43)", "LAK, whole hole": "534.5 (1.05), 537.8 (0.73), 539.6 (0.73), 543.6 (0.32)"}, "edge_eV": {"r²SCAN, whole hole": 532.21, "r²SCAN, half a hole": 532.35, "LAK, whole hole": 532.17}, "mean_energy_eV": {"r²SCAN, whole hole": 538.59, "r²SCAN, half a hole": 538.93, "LAK, whole hole": 538.54}}, {"O": "atom 122", "neighbours_(and_how_many_O_each_metal_has)": "Ga at 1.89 Å (5 O), Zn at 1.97 Å (4 O), Zn at 2.08 Å (5 O), In at 2.18 Å (5 O)", "initial-state_shift_in_r²SCAN_eV": -0.51, "cross-section_in_Mb_at_every_0.5_eV_from_528_eV": {"r²SCAN, whole hole": "0.00 0.00 0.00 0.00 0.00 0.02 0.05 0.12 0.25 0.42 0.59 0.76 0.86 0.81 0.77 0.81 0.77 0.71 0.64 0.60 0.69 0.78 0.84 0.88 0.80 0.74 0.72 0.74 0.71 0.55 0.44 0.37 0.32 0.30 0.31 0.33 0.32 0.29 0.28 0.30 0.32"}, "peaks_in_eV_(and_Mb)": {"r²SCAN, whole hole": "534.0 (0.86), 535.5 (0.81), 539.4 (0.88), 541.7 (0.75)", "r²SCAN, half a hole": "535.5 (0.86), 539.2 (1.01), 541.6 (0.99)", "LAK, whole hole": "533.9 (0.84), 535.5 (0.79), 539.2 (0.81), 541.7 (0.72)"}, "edge_eV": {"r²SCAN, whole hole": 532.01, "r²SCAN, half a hole": 531.85, "LAK, whole hole": 531.96}, "mean_energy_eV": {"r²SCAN, whole hole": 538.81, "r²SCAN, half a hole": 539.15, "LAK, whole hole": 538.8}}, {"O": "atom 132", "neighbours_(and_how_many_O_each_metal_has)": "Ga at 1.82 Å (4 O), Zn at 1.89 Å (3 O), In at 2.11 Å (6 O)", "initial-state_shift_in_r²SCAN_eV": -0.22, "cross-section_in_Mb_at_every_0.5_eV_from_528_eV": {"r²SCAN, whole hole": "0.00 0.00 0.00 0.00 0.00 0.01 0.03 0.12 0.27 0.53 0.78 0.85 0.85 0.84 0.83 0.76 0.65 0.65 0.71 0.65 0.55 0.61 0.77 0.81 0.74 0.63 0.54 0.50 0.48 0.46 0.41 0.36 0.35 0.32 0.31 0.33 0.33 0.33 0.38 0.41 0.43"}, "peaks_in_eV_(and_Mb)": {"r²SCAN, whole hole": "533.7 (0.86), 537.0 (0.71), 539.3 (0.81)", "r²SCAN, half a hole": "534.8 (0.90), 536.8 (0.87), 539.8 (0.95)", "LAK, whole hole": "533.3 (0.85), 537.0 (0.68), 539.2 (0.77)"}, "edge_eV": {"r²SCAN, whole hole": 531.95, "r²SCAN, half a hole": 531.88, "LAK, whole hole": 531.85}, "mean_energy_eV": {"r²SCAN, whole hole": 538.72, "r²SCAN, half a hole": 539.02, "LAK, whole hole": 538.68}}, {"O": "atom 80", "neighbours_(and_how_many_O_each_metal_has)": "Ga at 1.83 Å (4 O), Zn at 1.87 Å (4 O), Zn at 1.93 Å (4 O)", "initial-state_shift_in_r²SCAN_eV": -0.08, "cross-section_in_Mb_at_every_0.5_eV_from_528_eV": {"r²SCAN, whole hole": "0.00 0.00 0.00 0.00 0.00 0.01 0.03 0.09 0.20 0.30 0.41 0.51 0.75 0.98 1.10 1.17 1.10 1.00 0.91 0.82 0.67 0.56 0.54 0.56 0.57 0.51 0.45 0.45 0.45 0.45 0.44 0.43 0.41 0.37 0.32 0.28 0.27 0.27 0.26 0.25 0.27"}, "peaks_in_eV_(and_Mb)": {"r²SCAN, whole hole": "535.5 (1.17), 539.8 (0.58)", "r²SCAN, half a hole": "536.9 (1.23)", "LAK, whole hole": "535.4 (1.12), 539.8 (0.56)"}, "edge_eV": {"r²SCAN, whole hole": 532.25, "r²SCAN, half a hole": 532.4, "LAK, whole hole": 532.05}, "mean_energy_eV": {"r²SCAN, whole hole": 538.52, "r²SCAN, half a hole": 538.92, "LAK, whole hole": 538.4}}], "mean_spectrum_of_those_atoms": {"cross-section_in_Mb_at_every_0.5_eV_from_528_eV": {"r²SCAN, whole hole": "0.00 0.00 0.00 0.00 0.00 0.01 0.05 0.11 0.21 0.35 0.53 0.72 0.90 1.01 1.01 0.95 0.87 0.79 0.73 0.70 0.70 0.70 0.70 0.67 0.62 0.56 0.51 0.50 0.48 0.44 0.40 0.38 0.36 0.34 0.32 0.32 0.33 0.34 0.35 0.35 0.36", "r²SCAN, half a hole": "0.00 0.00 0.00 0.00 0.01 0.03 0.08 0.15 0.23 0.33 0.46 0.62 0.78 0.93 1.00 1.02 0.99 0.93 0.87 0.86 0.87 0.88 0.88 0.84 0.78 0.72 0.69 0.67 0.63 0.57 0.51 0.47 0.44 0.41 0.39 0.39 0.39 0.39 0.40 0.40 0.41", "LAK, whole hole": "0.00 0.00 0.00 0.00 0.00 0.02 0.06 0.12 0.22 0.37 0.56 0.74 0.91 0.99 0.98 0.92 0.83 0.76 0.70 0.67 0.67 0.68 0.67 0.64 0.59 0.53 0.49 0.48 0.46 0.42 0.39 0.37 0.36 0.33 0.31 0.31 0.33 0.33 0.34 0.35 0.36"}, "peaks_in_eV_(and_Mb)": {"r²SCAN, whole hole": "534.7 (1.02)", "r²SCAN, half a hole": "535.4 (1.02)", "LAK, whole hole": "534.6 (0.99)"}, "edge_eV": {"r²SCAN, whole hole": 532.17, "r²SCAN, half a hole": 532.09, "LAK, whole hole": 532.1}, "mean_energy_eV": {"r²SCAN, whole hole": 538.66, "r²SCAN, half a hole": 538.98, "LAK, whole hole": 538.61}}, "run_times": ["r²SCAN ground state, with core levels and field gradients, in VASP (162 atoms): 636 s on 16 vCPUs (Intel Xeon).", "r²SCAN single point with a core hole, and its absorption at that density, in VASP, 8 runs (162 atoms): 1,684 to 2,804 s each on 16 vCPUs (AMD EPYC, Intel Xeon).", "r²SCAN single point with half a core hole, and its absorption at that density, in VASP, 8 runs (162 atoms): 1,161 to 2,679 s each on 16 vCPUs (AMD EPYC, Intel Xeon).", "LAK single point with a core hole, and its absorption at that density, in VASP, 8 runs (162 atoms): 1,451 to 2,764 s each on 16 vCPUs (AMD EPYC, Intel Xeon).", "LAK ground state, with core levels and field gradients, in VASP (162 atoms): 774 s on 16 vCPUs (AMD EPYC)."]}